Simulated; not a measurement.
{"formula": "RbAgSnTe3", "space_group": "P2_1/m", "property": "Mössbauer parameters", "of": {"nucleus": "119Sn"}, "method": {"name": "r²SCAN+rVV10", "program": "dft", "known_error": "In our tests its isomer shifts missed 27 measured ones by 0.12 mm/s on average, and its splittings were typically a quarter off, and too large for tin(II)."}, "notes": ["The parameters are for atoms at rest. Velocities are for the γ ray of 23.87 keV. The splitting has the sign of eQVzz, for the excited level's tabulated quadrupole moment Q of −132 mb (Stone, IAEA, INDC(NDS)-0833, 2021).", "The isomer shift is against CaSnO₃ or SnO₂, from the density at the nucleus by a straight line that is fitted to the measured shifts of 27 sites. How well it ranks similar crystals hasn't been tested.", "Spin–orbit coupling is left out, which can move the gradients at and beside Sn and Te. In our tests it moved some heavy elements' by next to nothing, and Bi's in Bi₂Se₃ by over half.", "The remaining notes are on the crystal's structure and ground state.", "r²SCAN+rVV10 puts Cu's and Ag's filled d levels too high, so such a compound's gap is typically 0.6 to 1.1 eV too narrow, and can close."], "values": {"sites": {"Sn": {"isomer_shift_mm_per_s": 1.97, "quadrupole_splitting_mm_per_s": 0.47, "Vzz_1e21_V_per_m2": -5.62, "asymmetry": 0.02, "Vzz_axis": "towards a neighbouring Te"}}}, "structure": {"cell": {"a": 9.584, "b": 4.386, "c": 10.186, "beta": 107.97}, "sites": [["Rb", "2e", 0.2059, 0.25, 0.2641], ["Ag", "2e", 0.0609, 0.25, 0.5843], ["Sn", "2e", 0.6732, 0.25, 0.1379], ["Te", "2e", 0.1213, 0.25, 0.8758], ["Te", "2e", 0.5392, 0.25, 0.8419], ["Te", "2e", 0.7572, 0.25, 0.439]], "relaxed_in": "r²SCAN+rVV10", "starting_structure": "a calculated one from the Alexandria database"}, "ground_state": {"method": "r²SCAN+rVV10", "program": "dft", "energy_above_hull_meV_per_atom": 48, "magnetic_order": "none"}, "notes_on_the_results": {"notes": ["By Löwdin's projections, Sn's valence shell holds 1.45 s and 2.20 p electrons, of which the p orbital along the axis of Vzz holds 0.75 electrons, and the two across it 0.73 each on average. These counts move charge from anions to cations, so they compare only between sites with like neighbours, and to about 0.03 electron. In our tests an imbalance of under 0.2 electron followed the gradient poorly. In a few test crystals an s electron was worth about +3.6 mm/s of shift, and a p electron −0.4."]}, "run_times": {"this_property": ["r²SCAN+rVV10 single point with electric field gradients, 2 runs (12 atoms): 28 s (240 k-points) and 31 s (480 k-points) on 16 vCPUs (Intel Xeon).", "r²SCAN+rVV10 single point (12 atoms, 240 k-points): 18 s on 16 vCPUs (AMD EPYC).", "Together these used 21 vCPU-minutes."]}}